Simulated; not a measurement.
{"formula": "LiCd2GaS4", "space_group": "I-42m", "property": "refractive index and optical absorption", "method": {"name": "r²SCAN by independent particles, moved to HSE06's gap, without excitons, local fields, phonons or spin–orbit coupling", "program": "dft", "known_error": "In our tests on 54 crystals with direct gaps over 1.2 eV, it missed the refractive index measured below the gap by 3% on average, while Abbe numbers were about a quarter too high, and absorption near the edge was often only half the measured."}, "notes": ["The onsets share the error of HSE06's gap. In our tests on 150 semiconductors to which it gave 1 to 4 eV, HSE06 missed the measured gap by 0.3 eV on average, and was up to about 1 eV too narrow in ionic ones.", "The remaining notes are on the crystal's structure and ground state.", "The gap in r²SCAN is typically 20 to 30% too narrow, by our tests."], "structure": {"cell": {"a": 5.745, "c": 11.006}, "sites": [["Li", "2a", 0, 0, 0], ["Cd", "4d", 0, 0.5, 0.25], ["Ga", "2b", 0, 0, 0.5], ["S", "8i", 0.2366, 0.2366, 0.3874]], "relaxed_in": "r²SCAN", "starting_structure": "a calculated one, made by putting other elements into a structure from the Materials Project or the Crystallography Open Database and relaxing it with the learned potential PET-OMat"}, "values": {"refractive_index_at_long_wavelengths": 2.21, "electronic_permittivity": 4.9, "refractive_index_at_589_nm": 2.32, "refractive_index_at_589_nm_by_polarisation": {"across c": 2.31, "along c": 2.33}, "birefringence_at_long_wavelengths": 0.017, "birefringence_at_589_nm": 0.022, "abbe_number": 15, "onset_of_direct_absorption_at_1_per_μm_eV": 3.11, "onset_above_band_gap_eV": 0.03, "onset_of_direct_absorption_at_10_per_μm_eV": 4.05, "direct_absorption_at_589_nm_per_μm": 0, "efficiency_of_an_ideal_solar_cell_0.5_μm_thick_by_direct_absorption_percent": 3.4}, "ground_state": {"method": "r²SCAN", "program": "dft", "energy_above_hull_meV_per_atom": 6, "magnetic_order": "none"}, "notes_on_the_results": {"notes": ["Every transition is moved up by 0.57 eV, which makes the least direct gap 3.07 eV, as in HSE06. That is also its band gap.", "The transition across r²SCAN's least direct gap, at Γ, is allowed: its Kane energy 2|p|²/m is 5.98 eV, as a mean over polarisations (9.0 across c and 0.00 along c). That is summed over the 2 transitions within about 0.03 eV of the lowest. Another strong transition lies only 0.09 eV higher, and isn't counted.", "Some polarisation reaches 1 per μm at 3.09 eV, and at 3.18 eV all of them do, a spread of 0.09 eV. By axis, it is first reached at 3.09 eV across c and 3.18 eV along c.", "Up to 10 eV, the mean ε₂, smoothed by 0.1 eV, has peaks of 7.3 at 6.3 eV, 7.8 at 7.1 eV and 8.1 at 8.3 eV.", "Sunlight (AM1.5G) offers 1.5 mA/cm² above the band gap of 3.07 eV, of which a film 500 nm thick on a mirror, with no reflection at its front, absorbs 1.3. With only the radiative loss of a perfect absorber with that gap, a film's efficiency would be 3.4%."]}, "run_times": {"this_property": ["HSE06 single point with band energies (8 atoms, 75 k-points, bands at 3 k-points): 22 s on 16 vCPUs (AMD EPYC).", "r²SCAN single point with independent-particle optics (8 atoms, 5×5×5 k-mesh, 75 bands, k·p interpolation between the k-points): 57 s on 4 vCPUs (Intel Xeon).", "r²SCAN single point with independent-particle optics (8 atoms, 5×5×5 k-mesh, 1 k-point for the optics, 16 empty bands): 15 s on 4 vCPUs (Intel Xeon).", "Together these used 11 vCPU-minutes."]}}